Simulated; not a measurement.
{"formula": "VCuGa", "space_group": "I4mm", "property": "magnetic ground state among collinear orders", "method": {"name": "r²SCAN", "program": "dft", "known_error": "On metals of V to Ni other than oxides and halides in our tests, it told rightly whether a magnet has a net moment or is an antiferromagnet in 82 of 96, made strong magnets' net moments 14% too large on average, and gave moments to 13 of 22 that have no magnetic order. Its competing phases and elements may have used any of our builds. Put on one zero, their energies agreed within 0.13 meV per atom in nine of ten, but about one magnetic run in fifty ended in another state."}, "notes": ["The moments are spins alone, and a site's is that within a sphere whose radius is about 0.4 of its atom's shortest bond.", "Plain r²SCAN's moments in the antiferromagnetic metals that we tested were about right where the measured ones are large, but 1 to 2 μB too high where those are about 2 μB or less. Plain r²SCAN also gives moments, small or large, to many metals that have no magnetic order."], "caution": "Some of these results are doubtful; see the notes after them.", "structure": {"cell": {"a": 2.642, "c": 11.429}, "sites": [["V", "2a", 0, 0, 0], ["Cu", "2a", 0, 0, 0.3321], ["Ga", "2a", 0, 0, 0.6727]], "relaxed_in": "r²SCAN", "starting_structure": "a calculated one from the Alexandria database"}, "values": {"magnetic_order": "antiferromagnetic", "kind_of_order_is_decided_in_this_method": true, "net_moment_μB_per_formula_unit": 0.0, "site_moments_μB": {"V": [1.49, -1.49]}, "list_of_orders": [{"order": "the ground state's order (spins opposed in all of the V–V pairs at 2.63 Å)", "energy_meV_per_magnetic_atom": -81}, {"order": "spins opposed in half of the V–V pairs at 2.63 Å (0.8 μB on V)", "energy_meV_per_magnetic_atom": -17.1}, {"order": "parallel spins (0.2 μB on V)", "energy_meV_per_magnetic_atom": 0}]}, "ground_state": {"method": "r²SCAN", "program": "dft", "energy_above_hull_meV_per_atom": 72}, "notes_on_the_results": {"notes": ["By their coarse meshes of k-points, the list's energies can be several meV off.", "Spins are opposed in all of the V–V pairs at 2.64 Å and in none at 3.74 Å. The spins form alternating (110) layers, 1.9 Å apart.", "This is the lowest state found from six collinear starts. The list's distances and energies, per V, are from rougher runs with fewer k-points, on the structure relaxed from parallel spins. With the two compared states relaxed and with the full k-points, this state lies 96 meV per V below the state without moments.", "In its magnetic order, a distortion strains the crystal by up to 0.3%, which is averaged out in the structure that is given."]}}